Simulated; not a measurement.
{"formula": "C6H14Cl4N4", "space_group": "Pnnm", "property": "phonon spectrum", "method": {"name": "harmonic phonons by finite displacements in r²SCAN+rVV10", "program": "The DFT code for the forces and phonopy 4.13 for the interpolation, with our own scripts for the force constants and sums", "known_error": "In our tests of r²SCAN on insulators without moments, the highest optical frequency at Γ, without any longitudinal shift, was typically 1.3% from the measured one (91 crystals) and the entropy at 298 K 1.2% (62), with nine in ten within about 6 and 4%, but one soft polar mode was 30% too low."}, "notes": ["The force constants are from frozen waves at 8 distinct wavevectors, on a superlattice that is at least 14 Å across.", "The LO–TO splitting is from Born charges and ε∞ found by perturbation theory with r²SCAN.", "The sums over the modes are given whether or not the crystal survives to each temperature, and leave out anharmonicity and thermal expansion.", "The low modes, which move whole molecules or free atoms against one another, weren't tested against measurement.", "An instability between the calculated wavevectors could be missed, as could a weak one to a uniform strain.", "The Debye temperature is that of a Debye spectrum with the same mean frequency, and can lie far from the usual one, which rests on the sound waves.", "The dispersion's lines are in the reciprocal axes of the conventional cell, and run from Γ up to the wave that doubles the primitive cell. A point with * is interpolated, which is least sure for the lowest branches, and can make a real mode imaginary. At ζ = 0 the longitudinal modes have their shift for that direction. Only the lowest and the highest modes are listed, and … stands for the rest.", "Wavevectors q are in the reciprocal axes of the conventional cell.", "The remaining notes are on the crystal's structure and ground state.", "In a crystal of molecules, the gap in r²SCAN+rVV10 was typically 35 to 45% narrower than by G₀W₀ in our tests."], "structure": {"cell": {"a": 7.956, "b": 9.686, "c": 7.27}, "sites": [["C", "4e", 0, 0, 0.1893], ["C", "8h", 0.1366, 0.0536, 0.0954], ["H", "4e", 0, 0, 0.3381], ["H", "8h", 0.1217, 0.6389, 0.3646], ["H", "8h", 0.1896, 0.5281, 0.1977], ["H", "8h", 0.23, 0.1884, 0.2854], ["N", "8h", 0.2267, 0.6055, 0.2928], ["Cl", "4g", 0.1706, 0.384, 0], ["Cl", "4g", 0.3961, 0.8013, 0]], "relaxed_in": "r²SCAN+rVV10", "starting_structure": "a measured one from the Crystallography Open Database"}, "values": {"has_imaginary_modes": false, "highest_frequency_cm-1": 3207, "optical_frequencies_at_gamma_cm-1": [56, 64, 67, 73, 73, 78, 88, 88, 106, 113, 114, 115, 120, 125, 126, 134, 134, 144, 150, 152, 156, 158, 159, 165, 180, 180, 187, 192, 197, 201, 209, 222, 229, 233, 235, 270, 289, 289, 293, 334, 337, 344, 356, 362, 369, 370, 373, 391, 397, 409, 409, 420, 423, 432, 433, 438, 447, 470, 476, 522, 528, 586, 586, 605, 606, 683, 683, 699, 700, 752, 754, 836, 836, 837, 841, 864, 865, 1071, 1071, 1091, 1092, 1131, 1133, 1141, 1142, 1142, 1142, 1142, 1143, 1146, 1148, 1150, 1152, 1152, 1158, 1221, 1221, 1233, 1235, 1311, 1312, 1324, 1324, 1405, 1406, 1458, 1459, 1530, 1534, 1536, 1538, 1539, 1544, 1545, 1556, 1565, 1571, 1581, 1582, 1584, 1587, 1590, 1590, 1590, 1591, 1597, 1599, 1601, 1606, 1618, 1623, 1641, 1646, 1663, 1663, 1702, 1704, 2681, 2682, 2687, 2690, 2753, 2762, 2797, 2798, 3042, 3043, 3046, 3046, 3057, 3058, 3064, 3091, 3092, 3096, 3096, 3098, 3156, 3164, 3188, 3191, 3198, 3198, 3207, 3207], "frequencies_at_zone_boundary_cm-1": {"q = (0, 0, 1/2)": [35, 35, 59, 59, 70, 70, 75, 75, 99, 99, 107, 107, 114, 114, 115, 115, 138, 138, 140, 140, 142, 142, 151, 151, 153, 153, 182, 182, 190, 190, 194, 194, 205, 205, 221, 221, 257, 257, 257, 257, 308, 308, 345, 345, 362, 362, 372, 372, 374, 374, 387, 387, 404, 404, 407, 407, 435, 435, 436, 436, 460, 460, 522, 522, 592, 592, 607, 607, 691, 691, 703, 703, 748, 748, 834, 834, 848, 848, 851, 851, 1075, 1075, 1093, 1093, 1136, 1136, 1140, 1140, 1142, 1142, 1146, 1146, 1146, 1146, 1149, 1149, 1152, 1152, 1215, 1215, 1239, 1239, 1321, 1321, 1324, 1324, 1405, 1405, 1459, 1459, 1525, 1525, 1533, 1533, 1549, 1549, 1550, 1550, 1573, 1573, 1579, 1579, 1586, 1586, 1587, 1587, 1598, 1598, 1601, 1601, 1614, 1614, 1619, 1619, 1631, 1631, 1667, 1667, 1698, 1698, 2690, 2690, 2718, 2718, 2768, 2768, 2777, 2777, 3047, 3047, 3053, 3053, 3060, 3060, 3084, 3084, 3094, 3094, 3099, 3099, 3173, 3173, 3175, 3175, 3199, 3199, 3205, 3205], "q = (1/2, 0, 0)": [42, 42, 49, 49, 62, 62, 78, 78, 95, 95, 97, 97, 102, 102, 112, 112, 118, 118, 125, 125, 147, 147, 166, 166, 169, 169, 177, 177, 179, 179, 190, 190, 200, 200, 225, 225, 230, 230, 292, 292, 293, 293, 336, 336, 351, 351, 370, 370, 375, 375, 385, 385, 407, 407, 424, 424, 434, 434, 442, 442, 474, 474, 531, 531, 586, 586, 605, 605, 683, 683, 699, 699, 752, 752, 836, 836, 838, 838, 865, 865, 1071, 1071, 1091, 1091, 1133, 1133, 1140, 1140, 1142, 1142, 1143, 1143, 1144, 1144, 1152, 1152, 1155, 1155, 1221, 1221, 1234, 1234, 1311, 1311, 1324, 1324, 1406, 1406, 1459, 1459, 1534, 1534, 1535, 1535, 1541, 1541, 1555, 1555, 1570, 1570, 1581, 1581, 1584, 1584, 1588, 1588, 1591, 1591, 1596, 1596, 1602, 1602, 1623, 1623, 1649, 1649, 1663, 1663, 1702, 1702, 2681, 2681, 2689, 2689, 2758, 2758, 2800, 2800, 3044, 3044, 3046, 3046, 3070, 3070, 3073, 3073, 3094, 3094, 3094, 3094, 3173, 3173, 3197, 3197, 3198, 3198, 3207, 3207], "q = (0, 1/2, 0)": [46, 46, 48, 48, 62, 62, 76, 76, 88, 88, 88, 88, 111, 111, 115, 115, 120, 120, 129, 129, 144, 144, 158, 158, 161, 161, 177, 177, 186, 186, 196, 196, 203, 203, 229, 229, 230, 230, 291, 291, 302, 302, 334, 334, 354, 354, 362, 362, 371, 371, 394, 394, 409, 409, 425, 425, 432, 432, 443, 443, 476, 476, 525, 525, 586, 586, 605, 605, 683, 683, 699, 699, 753, 753, 836, 836, 839, 839, 865, 865, 1071, 1071, 1091, 1091, 1131, 1131, 1141, 1141, 1142, 1142, 1146, 1146, 1146, 1146, 1152, 1152, 1155, 1155, 1221, 1221, 1234, 1234, 1312, 1312, 1324, 1324, 1406, 1406, 1458, 1458, 1532, 1532, 1537, 1537, 1541, 1541, 1550, 1550, 1568, 1568, 1582, 1582, 1587, 1587, 1589, 1589, 1595, 1595, 1596, 1596, 1602, 1602, 1621, 1621, 1645, 1645, 1663, 1663, 1703, 1703, 2684, 2684, 2686, 2686, 2778, 2778, 2799, 2799, 3042, 3042, 3046, 3046, 3058, 3058, 3091, 3091, 3097, 3097, 3101, 3101, 3160, 3160, 3190, 3190, 3198, 3198, 3207, 3207], "q = (1/2, 1/2, 1/2)": [46, 46, 58, 58, 78, 78, 84, 84, 94, 94, 104, 104, 106, 106, 112, 112, 133, 133, 137, 137, 151, 151, 153, 153, 164, 164, 172, 172, 186, 186, 192, 192, 202, 202, 226, 226, 250, 250, 263, 263, 312, 312, 344, 344, 359, 359, 370, 370, 380, 380, 386, 386, 392, 392, 411, 411, 435, 435, 437, 437, 460, 460, 523, 523, 594, 594, 607, 607, 692, 692, 702, 702, 747, 747, 835, 835, 849, 849, 851, 851, 1075, 1075, 1093, 1093, 1137, 1137, 1138, 1138, 1142, 1142, 1147, 1147, 1147, 1147, 1149, 1149, 1151, 1151, 1215, 1215, 1238, 1238, 1322, 1322, 1324, 1324, 1405, 1405, 1460, 1460, 1524, 1524, 1532, 1532, 1546, 1546, 1551, 1551, 1577, 1577, 1582, 1582, 1583, 1583, 1584, 1584, 1599, 1599, 1607, 1607, 1609, 1609, 1612, 1612, 1639, 1639, 1669, 1669, 1695, 1695, 2692, 2692, 2707, 2707, 2766, 2766, 2776, 2776, 3046, 3046, 3052, 3052, 3066, 3066, 3068, 3068, 3095, 3095, 3096, 3096, 3173, 3173, 3186, 3186, 3200, 3200, 3206, 3206], "q = (0, 1/2, 1/2)": [49, 49, 56, 56, 58, 58, 85, 85, 86, 86, 108, 108, 113, 113, 119, 119, 137, 137, 141, 141, 144, 144, 150, 150, 155, 155, 178, 178, 193, 193, 196, 196, 204, 204, 221, 221, 256, 256, 258, 258, 309, 309, 350, 350, 359, 359, 369, 369, 375, 375, 387, 387, 401, 401, 407, 407, 435, 435, 436, 436, 459, 459, 522, 522, 593, 593, 607, 607, 692, 692, 702, 702, 747, 747, 834, 834, 849, 849, 851, 851, 1075, 1075, 1093, 1093, 1136, 1136, 1140, 1140, 1141, 1141, 1146, 1146, 1147, 1147, 1151, 1151, 1151, 1151, 1215, 1215, 1239, 1239, 1321, 1321, 1324, 1324, 1405, 1405, 1459, 1459, 1526, 1526, 1530, 1530, 1548, 1548, 1551, 1551, 1575, 1575, 1578, 1578, 1584, 1584, 1589, 1589, 1595, 1595, 1606, 1606, 1611, 1611, 1619, 1619, 1632, 1632, 1668, 1668, 1698, 1698, 2689, 2689, 2712, 2712, 2771, 2771, 2778, 2778, 3048, 3048, 3052, 3052, 3058, 3058, 3086, 3086, 3094, 3094, 3097, 3097, 3172, 3172, 3175, 3175, 3199, 3199, 3205, 3205], "q = (1/2, 1/2, 0)": [55, 55, 57, 57, 63, 63, 73, 73, 92, 92, 95, 95, 103, 103, 113, 113, 115, 115, 126, 126, 146, 146, 170, 170, 171, 171, 174, 174, 178, 178, 187, 187, 200, 200, 224, 224, 228, 228, 294, 294, 296, 296, 337, 337, 351, 351, 370, 370, 378, 378, 383, 383, 407, 407, 424, 424, 434, 434, 443, 443, 474, 474, 531, 531, 586, 586, 605, 605, 683, 683, 699, 699, 752, 752, 836, 836, 838, 838, 865, 865, 1071, 1071, 1091, 1091, 1133, 1133, 1140, 1140, 1142, 1142, 1143, 1143, 1144, 1144, 1153, 1153, 1154, 1154, 1221, 1221, 1234, 1234, 1311, 1311, 1324, 1324, 1406, 1406, 1459, 1459, 1534, 1534, 1535, 1535, 1542, 1542, 1553, 1553, 1570, 1570, 1581, 1581, 1587, 1587, 1589, 1589, 1589, 1589, 1595, 1595, 1601, 1601, 1624, 1624, 1649, 1649, 1663, 1663, 1702, 1702, 2684, 2684, 2687, 2687, 2778, 2778, 2786, 2786, 3044, 3044, 3045, 3045, 3071, 3071, 3073, 3073, 3094, 3094, 3094, 3094, 3173, 3173, 3195, 3195, 3198, 3198, 3207, 3207], "q = (1/2, 0, 1/2)": [56, 56, 68, 68, 77, 77, 86, 86, 90, 90, 100, 100, 104, 104, 119, 119, 124, 124, 141, 141, 144, 144, 153, 153, 164, 164, 169, 169, 182, 182, 194, 194, 206, 206, 227, 227, 249, 249, 264, 264, 310, 310, 347, 347, 354, 354, 375, 375, 377, 377, 386, 386, 392, 392, 411, 411, 435, 435, 437, 437, 460, 460, 523, 523, 594, 594, 607, 607, 692, 692, 702, 702, 747, 747, 835, 835, 849, 849, 851, 851, 1075, 1075, 1093, 1093, 1136, 1136, 1140, 1140, 1141, 1141, 1145, 1145, 1149, 1149, 1149, 1149, 1151, 1151, 1215, 1215, 1238, 1238, 1322, 1322, 1324, 1324, 1405, 1405, 1460, 1460, 1523, 1523, 1535, 1535, 1546, 1546, 1551, 1551, 1575, 1575, 1581, 1581, 1584, 1584, 1585, 1585, 1596, 1596, 1607, 1607, 1611, 1611, 1612, 1612, 1640, 1640, 1668, 1668, 1695, 1695, 2694, 2694, 2707, 2707, 2762, 2762, 2777, 2777, 3046, 3046, 3052, 3052, 3063, 3063, 3072, 3072, 3095, 3095, 3096, 3096, 3173, 3173, 3186, 3186, 3199, 3199, 3205, 3205]}, "dispersion_cm-1": {"(ζ, 0, 0)": {"ζ = 0": [0, 0, 0, 56, 64, 73, 73, 78, 82, 88, 88, 106, 113, 114, 115, 120, 125, "…", 3191, 3196, 3198, 3198, 3207, 3207], "ζ = 1/4*": [17, 30, 43, 59, 59, 64, 76, 83, 84, 91, 92, 103, 108, 109, 111, "…", 3183, 3194, 3196, 3198, 3198, 3207, 3207], "ζ = 1/2": [42, 42, 49, 49, 62, 62, 78, 78, 95, 95, 97, 97, 102, 102, 112, 112, 118, 118, 125, 125, 147, 147, 166, 166, 169, 169, 177, 177, 179, 179, "…", 3094, 3094, 3173, 3173, 3197, 3197, 3198, 3198, 3207, 3207]}, "(0, ζ, 0)": {"ζ = 0": [0, 0, 0, 57, 64, 67, 73, 73, 80, 88, 88, 106, 113, 114, 115, 120, 125, "…", 3188, 3192, 3198, 3198, 3207, 3207], "ζ = 1/4*": [24, 26, 44, 56, 63, 65, 67, 74, 78, 86, 92, 107, 112, 112, 113, "…", 3163, 3188, 3191, 3198, 3198, 3207, 3207], "ζ = 1/2": [46, 46, 48, 48, 62, 62, 76, 76, 88, 88, 88, 88, 111, 111, 115, 115, 120, 120, 129, 129, 144, 144, 158, 158, 161, 161, 177, 177, 186, 186, "…", 3101, 3101, 3160, 3160, 3190, 3190, 3198, 3198, 3207, 3207]}, "(0, 0, ζ)": {"ζ = 0": [0, 0, 0, 56, 64, 67, 73, 73, 78, 88, 88, 106, 113, 114, 115, 120, 125, "…", 3191, 3198, 3198, 3207, 3207], "ζ = 1/4*": [14, 31, 51, 55, 65, 72, 75, 80, 81, 92, 96, 107, 113, 113, 118, "…", 3183, 3186, 3198, 3199, 3206, 3206], "ζ = 1/2": [35, 35, 59, 59, 70, 70, 75, 75, 99, 99, 107, 107, 114, 114, 115, 115, 138, 138, 140, 140, 142, 142, 151, 151, 153, 153, 182, 182, 190, 190, "…", 3099, 3099, 3173, 3173, 3175, 3175, 3199, 3199, 3205, 3205]}}, "density_of_states": {"bin_width_cm-1": 200, "percent_of_modes": [19, 12, 8, 5, 4, 11, 5, 14, 6, 0, 0, 0, 0, 5, 0, 11, 1]}, "mean_frequency_cm-1": 1164, "mean_frequency_by_element_cm-1": {"C": 901, "H": 1692, "N": 740, "Cl": 133}, "debye_temperature_of_the_mean_frequency_K": 2232, "widest_gap_cm-1": 977, "branch_groups": [{"branches": 42, "range_cm-1": [0, 312], "kinetic_energy_percent": {"Cl": 57, "N": 19, "C": 16}}, {"branches": 14, "range_cm-1": [334, 425], "kinetic_energy_percent": {"H": 65, "N": 29}}, {"branches": 4, "range_cm-1": [432, 447], "kinetic_energy_percent": {"C": 47, "N": 32, "H": 20}}, {"branches": 2, "range_cm-1": [459, 477], "kinetic_energy_percent": {"C": 63, "H": 35}}, {"branches": 2, "range_cm-1": [521, 531], "kinetic_energy_percent": {"N": 57, "C": 31, "H": 12}}, {"branches": 2, "range_cm-1": [586, 594], "kinetic_energy_percent": {"C": 57, "H": 30, "N": 13}}, {"branches": 2, "range_cm-1": [605, 607], "kinetic_energy_percent": {"C": 86, "H": 14}}, {"branches": 2, "range_cm-1": [683, 692], "kinetic_energy_percent": {"C": 67, "H": 33}}, {"branches": 2, "range_cm-1": [699, 703], "kinetic_energy_percent": {"N": 51, "C": 34, "H": 14}}, {"branches": 2, "range_cm-1": [747, 754], "kinetic_energy_percent": {"C": 73, "N": 18}}, {"branches": 6, "range_cm-1": [834, 867], "kinetic_energy_percent": {"H": 51, "C": 36, "N": 13}}, {"branches": 2, "range_cm-1": [1071, 1075], "kinetic_energy_percent": {"H": 59, "C": 32}}, {"branches": 2, "range_cm-1": [1091, 1093], "kinetic_energy_percent": {"C": 64, "N": 26}}, {"branches": 14, "range_cm-1": [1131, 1158], "kinetic_energy_percent": {"H": 77, "N": 15}}, {"branches": 2, "range_cm-1": [1215, 1221], "kinetic_energy_percent": {"H": 62, "C": 29}}, {"branches": 2, "range_cm-1": [1233, 1242], "kinetic_energy_percent": {"C": 67, "H": 17, "N": 15}}, {"branches": 4, "range_cm-1": [1311, 1325], "kinetic_energy_percent": {"C": 52, "H": 39}}, {"branches": 2, "range_cm-1": [1405, 1406], "kinetic_energy_percent": {"C": 87, "H": 11}}, {"branches": 2, "range_cm-1": [1458, 1460], "kinetic_energy_percent": {"C": 80, "H": 15}}, {"branches": 8, "range_cm-1": [1523, 1556], "kinetic_energy_percent": {"H": 80, "N": 11}}, {"branches": 16, "range_cm-1": [1565, 1625], "kinetic_energy_percent": {"H": 88}}, {"branches": 2, "range_cm-1": [1631, 1651], "kinetic_energy_percent": {"H": 88}}, {"branches": 2, "range_cm-1": [1663, 1669], "kinetic_energy_percent": {"C": 90}}, {"branches": 2, "range_cm-1": [1695, 1704], "kinetic_energy_percent": {"C": 69, "H": 30}}, {"branches": 4, "range_cm-1": [2681, 2742], "kinetic_energy_percent": {"H": 92}}, {"branches": 4, "range_cm-1": [2753, 2809], "kinetic_energy_percent": {"H": 93}}, {"branches": 12, "range_cm-1": [3042, 3107], "kinetic_energy_percent": {"H": 93}}, {"branches": 8, "range_cm-1": [3156, 3207], "kinetic_energy_percent": {"H": 92}}], "zero_point_energy_meV_per_atom": 216.4, "vibrational_free_energy_meV_per_atom": {"50 K": 216, "100 K": 215, "200 K": 209, "298 K": 200, "600 K": 151, "1000 K": 50}, "vibrational_entropy_J_per_K_mol_atoms": {"50 K": 1.1, "100 K": 3.4, "200 K": 7.6, "298 K": 11.1, "600 K": 19.7, "1000 K": 28.4}, "isochoric_heat_capacity_J_per_K_mol_atoms": {"50 K": 2.1, "100 K": 4.6, "200 K": 7.7, "298 K": 9.8, "600 K": 15.0, "1000 K": 19.0}, "isochoric_specific_heat_at_298_K_J_per_g_K": 0.968, "mean_on_site_force_constant_N_per_m": {"C": 802, "H": 227, "N": 910, "Cl": 46}, "rms_displacement_along_one_axis_at_298_K_Å": {"C": 0.127, "H": 0.189, "N": 0.133, "Cl": 0.157}, "rms_displacement_along_one_axis_at_0_K_Å": {"C": 0.061, "H": 0.136, "N": 0.065, "Cl": 0.067}, "rms_displacement_by_axis_at_298_K_Å": {"C": {"a": 0.135, "b": 0.134, "c": 0.11}, "H": {"a": 0.189, "b": 0.205, "c": 0.172}, "N": {"a": 0.139, "b": 0.139, "c": 0.119}, "Cl": {"a": 0.184, "b": 0.145, "c": 0.138}}}, "ground_state": {"method": "r²SCAN+rVV10", "program": "dft", "energy_above_hull_meV_per_atom": 131, "magnetic_order": "none"}, "notes_on_the_results": {"notes": ["The optical frequencies at Γ are without the shift of the longitudinal modes, which takes none above the highest.", "The zone's boundary is listed only where a wave doubles the cell. The softest mode there has 56% of its kinetic energy on Cl, 22% on C and 17% on N, and moves the atoms mostly along a. Cl moves furthest."]}, "run_times": {"this_property": ["r²SCAN+rVV10 single point, 203 runs: from 11 s (56 atoms, 32 k-points) to 79 s (112 atoms, 16 k-points) on 16 vCPUs (Intel Xeon), summing to 79 min.", "r²SCAN DFPT permittivity and Born charges with their ground state (56 atoms, 24 k-points, further k-points of its own for the field's response): 21 s on 16 vCPUs (Intel Xeon).", "phonopy, phonon spectrum and thermal properties from given force constants (56 atoms): 11 s on 4 vCPUs (AMD EPYC).", "phonopy, phonon density of states from given force constants (56 atoms): 3 s on 4 vCPUs (AMD EPYC).", "phonopy, phonon dispersion from given force constants (56 atoms): 2 s on 4 vCPUs (AMD EPYC).", "Together these used 21 vCPU-hours."]}}